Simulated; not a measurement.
{"title": "PH₂C(CH₃)₃(g) → PHC(CH₃)₃* + H*, at two atoms of one trimer (bare As and bare As) on InAs(111)B-2×2", "sort": "dissociative adsorption", "process": "epitaxy on InAs from the vapour, or its doping, pretreatment or contamination", "equation": "PH₂C(CH₃)₃(g) → PHC(CH₃)₃* + H*", "surface": "InAs(111)B-2×2: one As trimer and one rest atom in each 2×2 unit. It is clean. The site is two atoms of one trimer (As and As), which are bare. In the equation, * marks a group on the surface.", "molecules": ["tert-butylphosphine"], "series": [{"series": "dissociative adsorption, as the reaction changes (crystal: InAs; face: (111)B-2×2; cover of the other sites: none; at two atoms of one trimer (bare As and bare As))", "what_changes": "the reaction", "here": "PH₂C(CH₃)₃(g) → PHC(CH₃)₃* + H*"}, {"series": "dissociative adsorption, as the crystal changes (reaction: PH₂C(CH₃)₃(g) → PHC(CH₃)₃* + H*; face: (111)B-2×2; cover of the other sites: none; at two atoms of one trimer (bare As and bare As))", "what_changes": "the crystal", "here": "InAs"}, {"series": "dissociative adsorption, as the face changes (reaction: PH₂C(CH₃)₃(g) → PHC(CH₃)₃* + H*; crystal: InAs; cover of the other sites: none)", "what_changes": "the face", "here": "(111)B-2×2, at two atoms of one trimer (bare As and bare As)"}], "method": {"slab": "The slab has 6 atomic layers, and was built at the bulk's r²SCAN+rVV10 lattice constants. Its lowest two layers are held, as is the underside's ending of H on three dangling bonds in four and AsH₃ on the fourth. The top's reconstruction and cover were chosen, and weren't tested against others. For this record DFT relaxed all but the 45 held atoms of the slab's 102 (In₃₆As₄₈H₁₈), in a periodic cell of 14.90 by 14.90 Å at 60° (1.92 nm²) that is 30 Å high.", "dft": "Plane-wave PAW DFT in our DFT code, with a cutoff of 510 eV (around which the plane waves fade out), a 2×2 mesh of k-points shifted from Γ by 0.5 and 0.5 of a step, Gaussian smearing of 0.02 eV and a dipole correction. Each gas is one molecule in a box, at the same cutoff. Structures were converged on r²SCAN+rVV10's own forces, to 0.03 eV/Å unless a doubt says otherwise, by our optimiser, in which a learned potential only chooses the next point. Each energy is then a single point with a search for lower electronic states, magnetic ones included. The values in HSE06-D3(BJ), rev-vdW-DF2 and RPBE are such single points on r²SCAN+rVV10's structures, and not those methods' own minima or saddles. RPBE has no dispersion term, so can put a state that dispersion binds, as it does a large adsorbed molecule, far too high.", "search": "Paths were searched with the potential PET-MAD (PET-MAD-S 1.6, learned from r²SCAN without spin), with D3(BJ) added. From 2 choices of reacting atoms it relaxed 144 poses with the bonds half made, tried to climb from 25 of them to saddles, and drove the bonds from 10 other starts, and found 12 paths, repeats included. 3 of the lowest paths were then tried in DFT. The record gives one that runs downhill from the gas if there is one, and otherwise the lowest, preferring those without side reactions. Each saddle has a negative curvature in DFT, and was followed down on both sides. A lower path, or another reaction altogether, may exist. Any barrier between the gas and the path's start wasn't searched for in DFT.", "zero_point_terms": "They are harmonic, from the vibrations of 9 atoms at and around the reacting bonds, with all the others held. Each is for r²SCAN+rVV10's own states, and needn't suit a method whose value is between others. None is given for a value whose free molecule isn't wholly among those atoms.", "warnings": "The optimiser's points go through the program's interface for dynamics, which can warn of a trajectory's energy whenever the search jumps to an unrelated structure. A real change of electronic state at a given structure shows against its single point, and is then listed as a doubt."}, "known_errors": ["This sort of step missed our check against measurements. Against 3 measured activation energies of hydrides' and HCl's sticking on Si(001) and Ge(001), with zero-point terms added and the lowest of our mechanisms for each, r²SCAN+rVV10 was off by 0.33 eV on average (98% of their mean size), and too low in each. On the same structures the error was 0.26 eV (77%) in HSE06-D3(BJ), 0.21 eV (62%) in rev-vdW-DF2, 0.19 eV (57%) in RPBE. An apparent activation energy of sticking is only a rough measure of the saddle's energy from the gas.", "In 94 random steps of this kind, a second search with two to four times the tries found a path more than 0.1 eV lower, or one with no barrier, in 6, where barriers averaged 1.0 eV. Six slower ones hadn't ended, and neither search can find a mechanism that wasn't among its routes.", "On our structures, mostly of non-metals, VASP's single points repeated 133 of r²SCAN+rVV10's barriers to 0.008 eV on average (1% of their mean size), and 159 reaction energies to 0.012 eV (1%). A finer k-mesh moved such values by under 0.01 eV on average (under 1%), and by 0.17 eV at most.", "Energies are electronic ones, extrapolated to no smearing, with no zero-point, thermal or entropy terms and no spin–orbit coupling. They hold for this slab and coverage, and the slab's size wasn't varied for this case."], "doubts": ["Some of these results are doubtful; see the notes after them."], "reacting_bonds": {"site_and_mechanism": "PHC(CH₃)₃ goes to a surface As atom and H to the other", "bonds_to_form": ["P103–As98", "H117–As97"], "bonds_to_break": ["P103–H117"], "bonds_free_to_break_or_stay": ["As97–As98"]}, "outcome": "Two saddles were found on the path.", "values": [{"quantity": "barrier", "definition": "The energy of saddle 1 less that of the path's start. It's the path's largest rise from a minimum to a later saddle.", "eV": {"r²SCAN+rVV10": 1.39, "HSE06-D3(BJ)": 1.44, "rev-vdW-DF2": 1.31, "RPBE": 1.45}, "agreement": "The slab's 3 methods with dispersion span 0.13 eV, or 9% of r²SCAN+rVV10's value.", "zero_point_term_to_add_eV": {"r²SCAN+rVV10": -0.04}}, {"quantity": "saddle's energy from the gas", "definition": "The energy of saddle 1 less that of the reactants apart. It's negative where the saddle lies below the gas's level.", "eV": {"r²SCAN+rVV10": 0.96, "HSE06-D3(BJ)": 0.84, "rev-vdW-DF2": 0.93, "RPBE": 1.68}, "agreement": "The slab's 3 methods with dispersion agree on the sign, and span 0.12 eV, or 12% of r²SCAN+rVV10's value. RPBE, without dispersion, has the same sign as r²SCAN+rVV10."}, {"quantity": "reverse barrier", "definition": "The energy of saddle 1 less that of the path's end. It's the largest such rise on the way back from the path's end.", "eV": {"r²SCAN+rVV10": 1.26, "HSE06-D3(BJ)": 1.38, "rev-vdW-DF2": 1.15, "RPBE": 1.12}, "agreement": "The slab's 3 methods with dispersion span 0.23 eV, or 18% of r²SCAN+rVV10's value.", "zero_point_term_to_add_eV": {"r²SCAN+rVV10": -0.01}}, {"quantity": "largest rise", "definition": "Each method's own largest rise from one state to a later one, between the reactants and the products, among the states that it calculated. In r²SCAN+rVV10 it's from the path's start to saddle 1.", "eV": {"r²SCAN+rVV10": 1.39, "HSE06-D3(BJ)": 1.44, "rev-vdW-DF2": 1.31, "RPBE": 1.68}, "agreement": "The slab's 3 methods with dispersion span 0.13 eV, or 9% of r²SCAN+rVV10's value.", "zero_point_term_to_add_eV": {"r²SCAN+rVV10": -0.04}}, {"quantity": "adsorption energy", "definition": "The energy of the path's start less that of the reactants apart. It's negative where the gas binds, before it reacts. Only places near the reacting sites were searched.", "eV": {"r²SCAN+rVV10": -0.43, "HSE06-D3(BJ)": -0.6, "rev-vdW-DF2": -0.38, "RPBE": 0.23}, "agreement": "The slab's 3 methods with dispersion agree on the sign, and span 0.22 eV, or 51% of r²SCAN+rVV10's value. RPBE, without dispersion, has the opposite sign to r²SCAN+rVV10."}, {"quantity": "reaction energy", "definition": "The energy of the path's end less that of the reactants apart. It's negative where the step releases energy. The product is the minimum in which this path ends, and may not be the lowest.", "eV": {"r²SCAN+rVV10": -0.3, "HSE06-D3(BJ)": -0.53, "rev-vdW-DF2": -0.22, "RPBE": 0.56}, "agreement": "The slab's 3 methods with dispersion agree on the sign, and span 0.31 eV, or 103% of r²SCAN+rVV10's value. RPBE, without dispersion, has the opposite sign to r²SCAN+rVV10."}, {"quantity": "reaction energy to the lowest product found", "definition": "The same equation's energy, to the lowest product of a separate search over sites and conformers, which a learned potential proposed and DFT relaxed. No path to that product was calculated. This case's series take this value. Its route or site, before it relaxed: PHC(CH₃)₃ goes to a surface As atom and H to the other. In it As97 is bonded to P103, As4 and As99; As98 is bonded to H117, As6 and As99; P103 is bonded to H118, C104 and As97; H117 is bonded to As98.", "eV": {"r²SCAN+rVV10": -0.4, "HSE06-D3(BJ)": -0.66, "rev-vdW-DF2": -0.3, "RPBE": 0.58}, "agreement": "The slab's 3 methods with dispersion agree on the sign, and span 0.36 eV, or 90% of r²SCAN+rVV10's value. RPBE, without dispersion, has the opposite sign to r²SCAN+rVV10."}], "rate_constants": {"about": "log₁₀ of rates in s⁻¹ over one saddle at one site, by harmonic transition-state theory. Each takes its method's energies, and r²SCAN+rVV10's quantum vibrations of the atoms that the zero-point terms cover, with those under 50 cm⁻¹ raised to that. The spread is that of the methods with dispersion. It isn't the whole error, since tunnelling, other paths, anharmonic motion and the other atoms' entropy are left out. None is given where a barrier is too low for the theory, or from a molecule that the method binds by under 3kT. They haven't been checked against measurements, and aren't rates of growth or etching.", "tables": [{"of": "From the path's start over saddle 1. The molecule can desorb instead, so this doesn't rank gases by how readily they react.", "rates": [{"celsius": 400, "log10_per_second": {"r²SCAN+rVV10": 2.9, "HSE06-D3(BJ)": 2.5, "rev-vdW-DF2": 3.5, "RPBE": null}, "spread_in_decades": 1.0}, {"celsius": 550, "log10_per_second": {"r²SCAN+rVV10": 4.8, "HSE06-D3(BJ)": 4.5, "rev-vdW-DF2": 5.2, "RPBE": null}, "spread_in_decades": 0.7}, {"celsius": 700, "log10_per_second": {"r²SCAN+rVV10": 6.1, "HSE06-D3(BJ)": 5.8, "rev-vdW-DF2": 6.5, "RPBE": null}, "spread_in_decades": 0.7}]}, {"of": "Backwards from the path's end over saddle 1.", "rates": [{"celsius": 400, "log10_per_second": {"r²SCAN+rVV10": 4.0, "HSE06-D3(BJ)": 3.1, "rev-vdW-DF2": 4.7, "RPBE": 5.0}, "spread_in_decades": 1.6}, {"celsius": 550, "log10_per_second": {"r²SCAN+rVV10": 5.7, "HSE06-D3(BJ)": 5.0, "rev-vdW-DF2": 6.3, "RPBE": 6.5}, "spread_in_decades": 1.3}, {"celsius": 700, "log10_per_second": {"r²SCAN+rVV10": 6.9, "HSE06-D3(BJ)": 6.3, "rev-vdW-DF2": 7.5, "RPBE": 7.6}, "spread_in_decades": 1.2}]}]}, "states": {"about": "All of these are r²SCAN+rVV10's, unless a key names another method. An atom's number is its place in the cell, and a bonded neighbour is any atom within about 1.3 times the sum of the covalent radii, which at a saddle can be a mere contact. Energies count from the surface before the step, with any arriving gas far away. An imaginary wavenumber is from DFT's curvature along a direction that the optimiser's model gave, so its size is a lower limit. Stiff vibrations are the harmonic ones above 1300 cm⁻¹, of the atoms around the reacting bonds alone. Bader's charges are left out where their basins were doubtful, and on a slab with covalent bonds between like atoms, where their signs can mislead. Löwdin's are on another scale, and are too positive by the electrons that their orbitals miss, as their mean shows. Atoms' moments are Hirshfeld's. A slab's gap and edges are those of the whole thin slab at its k-points, surface states and underside included, so they aren't the material's own. Those points omit Γ, so they can overstate even the slab's gap, and serve only to compare states. Where a molecule has no bound empty level, its LUMO is a state of its box. The dipole is the whole cell's, and is positive where its positive end is on top.", "in_order": [{"state": "the surface before the step", "is": "a minimum", "lengths_Å": {"As97–As98": 2.49}, "bonded_neighbours_Å": {"As97": "As4 2.45, As98 2.49, As99 2.50", "As98": "As6 2.45, As99 2.49, As97 2.49"}, "loewdin_charges_e": {"As97": 0.08, "As98": 0.08, "mean of all atoms": 0.03}, "gap_eV": {"r²SCAN+rVV10": 1.37, "HSE06-D3(BJ)": 1.68}, "band_edges_from_the_vacuum_eV": {"r²SCAN+rVV10": {"highest_filled": -5.44, "lowest_empty": -4.07}, "HSE06-D3(BJ)": {"highest_filled": -5.61, "lowest_empty": -3.93}}, "dipole_e_Å": -1.62}, {"state": "the arriving gas", "is": "a molecule of PC₄H₁₁", "lengths_Å": {"P103–H117": 1.42}, "stiff_vibrations_per_cm": [2367, 2375], "bonded_neighbours_Å": {"P103": "H118 1.42, H117 1.42, C104 1.88", "H117": "P103 1.42"}, "loewdin_charges_e": {"P103": 0.2, "H117": 0.01, "mean of all atoms": 0.03}, "homo_lumo_gap_eV": {"r²SCAN+rVV10": 5.8, "HSE06-D3(BJ)": 6.06}}, {"state": "the path's start", "is": "a minimum", "energy_eV": -0.43, "lengths_Å": {"P103–As98": 3.61, "H117–As97": 3.59, "P103–H117": 1.42, "As97–As98": 2.49}, "stiff_vibrations_per_cm": [2366, 2375], "bonded_neighbours_Å": {"As97": "As4 2.45, As98 2.49, As99 2.50", "As98": "As6 2.44, As97 2.49, As99 2.49", "P103": "H118 1.42, H117 1.42, C104 1.88", "H117": "P103 1.42"}, "loewdin_charges_e": {"As97": 0.07, "As98": 0.08, "P103": 0.22, "H117": 0.01, "mean of all atoms": 0.03}, "gap_eV": {"r²SCAN+rVV10": 1.37, "HSE06-D3(BJ)": 1.68}, "dipole_e_Å": -1.34}, {"state": "saddle 1", "is": "a saddle", "energy_eV": 0.96, "lengths_Å": {"P103–As98": 2.7, "H117–As97": 3.16, "P103–H117": 1.41, "As97–As98": 3.64}, "angles_deg": {"H117–P103–As98": 113, "As97–As98–P103": 74, "P103–H117–As97": 110, "As98–As97–H117": 62}, "imaginary_wavenumber_per_cm": 188, "stiff_vibrations_per_cm": [2296, 2421], "bonded_neighbours_Å": {"As97": "As4 2.42, As99 2.45", "As98": "As6 2.42, As99 2.47, P103 2.70", "P103": "H117 1.41, H118 1.43, C104 1.86, As98 2.70", "H117": "P103 1.41"}, "loewdin_charges_e": {"As97": -0.13, "As98": 0.08, "P103": 0.46, "H117": 0.04, "mean of all atoms": 0.03}, "moments_muB": {"cell": 0.0, "As97": -0.38, "As98": 0.14, "P103": 0.13}, "gap_eV": {"r²SCAN+rVV10": 0.45, "HSE06-D3(BJ)": 0.72}, "dipole_e_Å": -1.05}, {"state": "intermediate 1", "is": "a minimum", "energy_eV": 0.13, "lengths_Å": {"P103–As98": 2.26, "H117–As97": 2.34, "P103–H117": 1.46, "As97–As98": 4.09}}, {"state": "saddle 2", "is": "a saddle", "energy_eV": 0.14, "lengths_Å": {"P103–As98": 2.26, "H117–As97": 2.03, "P103–H117": 1.56, "As97–As98": 4.03}, "angles_deg": {"H117–P103–As98": 103, "As97–As98–P103": 59, "P103–H117–As97": 148, "As98–As97–H117": 47}, "imaginary_wavenumber_per_cm": 344, "stiff_vibrations_per_cm": [1343, 2410], "bonded_neighbours_Å": {"As97": "As99 2.40, As4 2.45", "As98": "P103 2.26, As6 2.46, As99 2.67", "P103": "H118 1.41, H117 1.56, C104 1.85, As98 2.26", "H117": "P103 1.56"}, "loewdin_charges_e": {"As97": -0.14, "As98": 0.02, "P103": 0.55, "H117": 0.02, "mean of all atoms": 0.03}, "gap_eV": {"r²SCAN+rVV10": 1.06, "HSE06-D3(BJ)": 1.38}, "dipole_e_Å": -1.03}, {"state": "the path's end", "is": "a minimum", "energy_eV": -0.3, "lengths_Å": {"P103–As98": 2.34, "H117–As97": 1.53, "P103–H117": 2.53, "As97–As98": 4.04}, "stiff_vibrations_per_cm": [2040, 2329], "bonded_neighbours_Å": {"As97": "H117 1.53, As4 2.46, As99 2.49", "As98": "P103 2.34, As6 2.45, As99 2.53", "P103": "H118 1.43, C104 1.88, As98 2.34", "H117": "As97 1.53"}, "loewdin_charges_e": {"As97": 0.09, "As98": 0.08, "P103": 0.23, "H117": 0.02, "mean of all atoms": 0.03}, "gap_eV": {"r²SCAN+rVV10": 1.37, "HSE06-D3(BJ)": 1.68}, "dipole_e_Å": -1.25}]}, "structures": {"about": "Positions in Å of the reacting groups and the atoms that hold them, with the vacuum along +z. The slab is periodic in its plane, so two bonded atoms may be printed a cell apart. The minima and saddles are r²SCAN+rVV10's.", "the path's start": "As4 8.76 2.27 16.89; As6 12.29 4.31 16.90; As97 9.22 3.08 19.16; As98 11.36 4.36 19.16; As99 9.19 5.58 19.14; P103 13.45 1.76 20.55; C104 13.79 2.35 22.30; C105 13.13 1.44 23.34; H106 13.35 1.80 24.35; H107 12.04 1.41 23.21; H108 13.50 0.41 23.26; C109 15.30 2.36 22.51; H110 15.53 2.73 23.52; H111 15.73 1.36 22.41; H112 15.80 3.01 21.79; C113 13.24 3.77 22.44; H114 13.46 4.15 23.44; H115 13.69 4.44 21.71; H116 12.16 3.80 22.30; H117 12.06 1.51 20.69; H118 13.82 0.40 20.73", "saddle 1": "As4 8.72 2.25 16.99; As6 12.35 4.34 16.84; As97 8.63 3.12 19.25; As98 11.76 4.96 19.10; As99 9.35 5.46 19.20; P103 12.35 2.55 20.18; C104 12.38 2.88 22.01; C105 12.45 1.54 22.75; H106 12.49 1.73 23.83; H107 11.58 0.92 22.54; H108 13.35 0.98 22.48; C109 13.63 3.72 22.29; H110 13.69 3.93 23.36; H111 14.54 3.19 22.00; H112 13.60 4.67 21.76; C113 11.12 3.64 22.42; H114 11.15 3.81 23.50; H115 11.05 4.62 21.94; H116 10.21 3.08 22.19; H117 11.31 1.61 20.02; H118 13.50 1.71 20.09", "saddle 2": "As4 8.66 2.22 16.94; As6 12.41 4.37 16.85; As97 8.44 3.08 19.23; As98 11.89 5.16 19.12; As99 9.22 5.34 19.26; P103 11.83 3.04 19.91; C104 11.96 2.89 21.74; C105 11.71 1.42 22.07; H106 11.79 1.27 23.15; H107 10.70 1.11 21.77; H108 12.43 0.76 21.58; C109 13.36 3.31 22.20; H110 13.43 3.21 23.28; H111 14.13 2.68 21.75; H112 13.57 4.35 21.93; C113 10.90 3.78 22.39; H114 10.94 3.67 23.47; H115 11.06 4.84 22.15; H116 9.89 3.51 22.06; H117 10.38 2.57 19.57; H118 12.96 2.35 19.43", "the path's end": "As4 8.66 2.21 16.89; As6 12.39 4.37 16.83; As97 8.38 3.06 19.17; As98 11.84 5.13 19.10; As99 9.33 5.36 19.25; P103 12.16 3.00 20.00; C104 12.45 3.33 21.83; C105 12.87 1.98 22.42; H106 13.04 2.09 23.50; H107 12.10 1.22 22.27; H108 13.80 1.62 21.97; C109 13.55 4.37 22.08; H110 13.69 4.50 23.16; H111 14.50 4.05 21.66; H112 13.29 5.34 21.66; C113 11.13 3.79 22.44; H114 11.24 3.90 23.52; H115 10.81 4.76 22.04; H116 10.33 3.07 22.26; H117 9.70 2.49 19.69; H118 13.53 2.99 19.60"}, "notes_on_the_results": {"doubts": ["Another proposed path, which might be lower, came to nothing in DFT. The path has a hump, at which no saddle was found."]}, "run_times": ["relaxations with the learned potential PET-MAD and D3(BJ) (102 atoms): 26 s on 8 vCPUs (AMD EPYC).", "search for the step's paths with the learned potential PET-MAD and D3(BJ) (118 atoms): 4,135 s on 16 vCPUs (AMD EPYC).", "r²SCAN+rVV10 relaxation in our DFT code, with the learned potential PET-MAD choosing the steps, 7 runs (102 to 118 atoms): 94 to 757 s each on 16 vCPUs (AMD EPYC, Intel Xeon).", "r²SCAN+rVV10 single point in our DFT code, with a search for lower electronic states, 12 runs (102 to 118 atoms): 210 to 2,455 s each on 16 vCPUs (AMD EPYC, AMD EPYC 9755, Intel Xeon, Intel Xeon 6975P-C).", "r²SCAN+rVV10 relaxation of a molecule in our DFT code, with the learned potential PET-MAD choosing the steps (16 atoms): 19 s on 8 vCPUs (AMD EPYC).", "r²SCAN+rVV10 single point of a molecule in our DFT code, with a search for lower electronic states (16 atoms): 26 s on 8 vCPUs (AMD EPYC).", "r²SCAN+rVV10 search for saddles and their ends in our DFT code, with the learned potential PET-MAD choosing the steps (118 atoms): 4,985 s on 16 vCPUs (Intel Xeon).", "r²SCAN+rVV10 search for saddles and their ends in our DFT code, with the learned potential PET-MAD choosing the steps (118 atoms): 23,767 s on 32 vCPUs (Intel Xeon).", "r²SCAN+rVV10 single point in our DFT code, with a search for lower electronic states, 5 runs (118 atoms): 186 to 244 s each on 32 vCPUs (AMD EPYC, Intel Xeon).", "search for the lowest product with the learned potential PET-MAD and D3(BJ) (118 atoms): 332 s on 16 vCPUs (Intel Xeon).", "rev-vdW-DF2 single point in our DFT code, with a search for lower electronic states, 2 runs (102 to 118 atoms): 129 to 287 s each on 16 vCPUs (AMD EPYC, Intel Xeon 6975P-C).", "RPBE single point in our DFT code, with a search for lower electronic states, 2 runs (102 to 118 atoms): 130 to 377 s each on 16 vCPUs (AMD EPYC, AMD EPYC 9755).", "HSE06-D3(BJ) single point in our DFT code, with a search for lower electronic states (118 atoms): 44 s on one H100.", "ωB97M-V single point in our DFT code, with a search for lower electronic states (118 atoms): 153 s on one H100.", "rev-vdW-DF2 single point of a molecule in our DFT code, with a search for lower electronic states (16 atoms): 16 s on 8 vCPUs (AMD EPYC).", "RPBE single point of a molecule in our DFT code, with a search for lower electronic states (16 atoms): 11 s on 8 vCPUs (AMD EPYC).", "HSE06-D3(BJ) single point of a molecule in our DFT code, with a search for lower electronic states (16 atoms): 23 s on 8 vCPUs (AMD EPYC).", "HSE06-D3(BJ) single point in our DFT code, with a search for lower electronic states (102 atoms): 40 s on one H200.", "rev-vdW-DF2 single points on 4 structures in our DFT code, with a search for lower electronic states (118 atoms): 939 s on 32 vCPUs (Intel Xeon).", "RPBE single points on 4 structures in our DFT code, with a search for lower electronic states (118 atoms): 421 s on 32 vCPUs (AMD EPYC).", "HSE06-D3(BJ) single points on 4 structures in our DFT code, with a search for lower electronic states (118 atoms): 195 s on one H100.", "r²SCAN+rVV10 force constants by finite differences in our DFT code, 4 runs (102 to 118 atoms): 700 to 3,502 s each on 16 vCPUs (AMD EPYC, AMD EPYC 9755, Intel Xeon 6975P-C).", "r²SCAN+rVV10 force constants by finite differences in our DFT code (16 atoms): 73 s on 8 vCPUs (AMD EPYC).", "r²SCAN+rVV10 force constants by finite differences in our DFT code (118 atoms): 6,571 s on 32 vCPUs (Intel Xeon)."]}